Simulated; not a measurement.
{"formula": "InSn4Te5", "space_group": "Immm", "property": "optical response and colour of a metal", "method": {"name": "r²SCAN+rVV10", "program": "dft", "known_error": "In our tests on 21 metals, its reflectance near 633 nm missed the measured one by 4 percentage points in the median, but by 19 to 28 in copper, TiN and AuAl₂, and in an earlier test by 38 in VN."}, "notes": ["The spectrum is that of independent particles, without local fields or spin–orbit coupling. The free electrons' damping isn't calculated, but taken as 0.1 eV. The transitions between bands are smeared by 0.1 eV, and their lifetimes, which would smooth peaks and dips, are left out.", "A reflectance is a flat surface's at normal incidence, and the colour is that of its mirror reflection in daylight. They and ε are means over polarisations. The film is free-standing and has that mean ε, and the sunlight is AM1.5G. The sphere is far smaller than the wavelength, and a value for a range is a mean over photon energy. The dip is the lowest clear local minimum from 390 to 750 nm, and its place is only rough.", "The lowest plasmon is taken as the first energy at which ε₁ rises through zero with an ε₂ under 2, or under 5 if that zero is sharp. The strongest peak of energy loss can lie far higher. Over 8 eV ε₁ often grazes zero, so the plasmon can be many eV wide, and another zero could have counted. Its energy hasn't been tested against measurement."], "structure": {"cell": {"a": 4.443, "b": 6.28, "c": 22.412}, "sites": [["In", "2a", 0, 0, 0], ["Sn", "4i", 0, 0, 0.1986], ["Sn", "4i", 0, 0, 0.3996], ["Te", "2d", 0.5, 0, 0.5], ["Te", "4j", 0.5, 0, 0.0993], ["Te", "4j", 0.5, 0, 0.2996]], "relaxed_in": "r²SCAN+rVV10", "starting_structure": "a calculated one from the Alexandria database"}, "values": {"unscreened_plasma_energy_of_free_electrons_eV": 2.8, "least_unscreened_plasma_energy_over_polarisations_eV": 2.68, "polarisation_of_plasmon_and_onset": "none, as they are those of the mean ε", "lowest_plasmon_eV": 14.58, "interband_onset_eV": null, "reflectance_percent": {"450 nm": 69, "550 nm": 71, "633 nm": 76, "650 nm": 75}, "permittivity_at_633_nm": {"ε1": -24, "ε2": 53}, "dip_in_reflectance": {"wavelength_nm": 490, "reflectance_percent": 64}, "interband_ε2": {"0.5 eV": 61, "0.75 eV": 25, "1 eV": 22, "1.25 eV": 38, "1.5 eV": 44, "2 eV": 46, "3 eV": 16, "5 eV": 2.7}, "plasmonic_quality_−ε1/ε2_at_633_nm": 0.46, "colour_CIELAB": {"L*": 88, "a*": 4, "b*": 3, "C*": 5}, "sunlight_absorbed_by_an_opaque_piece_percent": 35, "daylight_through_a_10_nm_film_percent": 13, "width_of_hyperbolic_range_eV": 0.0, "absorption_of_a_small_sphere_in_water_um2_per_um3": {"400 to 700 nm": 9.0, "700 to 1350 nm": 2.0}, "mean_interband_ε2_from_800_to_2500_nm": 37}, "ground_state": {"method": "r²SCAN+rVV10", "program": "dft", "energy_above_hull_meV_per_atom": 17, "magnetic_order": "none"}, "notes_on_the_results": {"notes": ["The free electrons' plasma energy is 2.80 eV (2.8 along a, 2.7 along b and 2.9 along c). The mean ε₁ first rises through zero at 0.31 eV, but with an ε₂ of 29 that is too damped to count as a plasmon. The lowest zero that is sharp, or has little loss, is the plasmon at 14.58 eV.", "Up to 8 eV, the mean ε₂ of the transitions between bands has local peaks of 69 at 0.6 eV, 74 at 1.8 eV and 5.3 at 7.0 eV. It is already over 1 at 0.3 eV, the lowest energy that is looked at, so no onset is given. A clear window, in which it stays under 1 just above the plasmon, is looked for only where the plasmon lies under 5 eV.", "Between 0.5 and 5 eV, a small sphere of it in water absorbs with its most prominent peak at 4.89 eV, where its cross-section for each volume is 190 μm² per μm³ and ε is −3.3 + 2.6i for the polarisation that absorbs most. The sphere's plasmon needs ε₁ near −3.5 and a small ε₂.", "From 0.58 eV to 0.75 eV, ε₁ is negative for one polarisation and positive for another, and that is the widest of several such stretches. But to count as hyperbolic it has to be larger in size than ε₂ in both, and no such range is 0.05 eV wide. Within that stretch it comes nearest at 0.71 eV, where ε is 4.0 + 30i along a, −8.1 + 38i along b and 7.4 + 32i along c."]}, "run_times": {"this_property": ["r²SCAN+rVV10 single point with independent-particle optics (10 atoms, 240 k-points, 120-point k-mesh for the optics, 159 bands, k·p interpolation between the k-points): 45 s on 16 vCPUs (AMD EPYC)."]}}